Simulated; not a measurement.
{"formula": "Sc5MgIr6", "space_group": "Immm", "property": "relaxed structure and formation energy", "method": {"name": "r²SCAN", "program": "our DFT code", "known_error": "On alloys and other crystals with few anions or none in our tests, it missed measured formation enthalpies by 0.05 eV per atom and volumes by 1.5% on average. Its competing phases and elements may have used any of our builds. Put on one zero, their energies agreed within 0.13 meV per atom in nine of ten, but about one magnetic run in fifty ended in another state."}, "notes": ["A learned potential took the relaxation's first steps, and DFT finished it. No distortion of lower symmetry was looked for, except any that an order of spins or orbitals brings, so the crystal may be unstable against one.", "The values with spin–orbit coupling rest on a further run, with no atom moved. All the others leave it out. In our tests on six compounds, our DFT code and VASP differed by 0.01 eV per atom on average in the coupling's effect on the formation energy.", "The hull is built from a list of measured and predicted phases of these elements, in the same method. Most of those were relaxed by a learned potential and then loosely by DFT, which in a few left the potential's cell as it was.", "In our tests the cohesive energies of 22 transition metals missed by 0.4 eV per atom on average, and a compound carries its elements' errors in proportion.", "The states at the Fermi level are averaged over about 0.1 eV.", "A label such as Sc1 counts that element's sites, in the structure's order.", "The formation energy is relative to hcp Sc (ferromagnetic in r²SCAN, unlike the real metal; the moments lower that metal by about 40 meV per Sc atom), hcp Mg and fcc Ir.", "Our list of phases has no other structure of this formula, so none was compared."], "structure": {"cell": {"a": 4.51, "b": 6.39, "c": 13.521}, "sites": [["Sc", "2a", 0, 0, 0], ["Sc", "4i", 0, 0, 0.3374], ["Sc", "4j", 0.5, 0, 0.1672], ["Mg", "2d", 0.5, 0, 0.5], ["Ir", "4h", 0, 0.2524, 0.5], ["Ir", "8l", 0, 0.2491, 0.1673]], "relaxed_in": "r²SCAN", "before_relaxation": {"source": "a calculated one from the Alexandria database", "space_group": "Immm", "cell": {"a": 4.564, "b": 6.361, "c": 13.666}, "sites": [["Sc", "2a", 0, 0, 0], ["Sc", "4i", 0, 0, 0.3371], ["Sc", "4j", 0.5, 0, 0.1671], ["Mg", "2d", 0.5, 0, 0.5], ["Ir", "4h", 0, 0.2524, 0.5], ["Ir", "8l", 0, 0.249, 0.1674]]}}, "values": {"formation_energy_eV_per_atom": -1.023, "energy_above_hull_meV_per_atom": 0, "cohesive_energy_eV_per_atom": 6.41, "band_gap_eV": 0.0, "states_at_fermi_level_per_eV_per_atom": 0.26, "unenhanced_sommerfeld_coefficient_mJ_per_K2_per_mol_of_atoms": 0.6, "density_g_per_cm3": 11.95, "volume_Å3_per_atom": 16.24, "magnetic_order": "none", "formation_energy_with_spin_orbit_eV_per_atom": -1.001, "band_gap_with_spin_orbit_eV": 0.0, "states_at_fermi_level_with_spin_orbit_per_eV_per_atom": 0.26, "dimensions_of_bonding": 3, "is_polar": false, "nearest_neighbours_Å": {"Sc–Ir": 2.73, "Mg–Ir": 2.77}, "neighbours": {"Sc1": "8 Ir (4 at 2.75 and 4 at 2.77 Å), 4 Sc at 3.19 Å and 2 Mg at 3.20 Å", "Sc2": "8 Ir (2 at 2.73, 4 at 2.77 and 2 at 2.80 Å), 2 Mg at 3.15 Å and 4 Sc (2 at 3.20 and 2 at 3.22 Å)", "Sc3": "8 Ir (2 at 2.75 and 6 at 2.76 Å) and 6 Sc (2 at 3.19, 2 at 3.20 and 2 at 3.22 Å)", "Mg": "8 Ir at 2.77 Å and 6 Sc (4 at 3.15 and 2 at 3.20 Å)", "Ir1": "6 Sc (2 at 2.73, 2 at 2.75 and 2 at 2.76 Å), 2 Mg at 2.77 Å and 6 Ir (1 at 3.16, 4 at 3.19 and 1 at 3.23 Å)", "Ir2": "7 Sc at 2.75 to 2.80 Å, 1 Mg at 2.77 Å and 6 Ir (3 at 3.18, 2 at 3.19 and 1 at 3.21 Å)"}, "lowest_mixture_of_other_formulas": [{"formula": "Sc4MgIr5", "space_group": "P4/mmm", "share_of_atoms": 0.833, "formation_energy_eV_per_atom": -0.994, "structure_is_from": "OQMD"}, {"formula": "ScIr", "space_group": "Pm-3m", "share_of_atoms": 0.167, "formation_energy_eV_per_atom": -1.122, "structure_is_from": "the Materials Project"}], "energy_above_that_mixture_meV_per_atom": -8}, "notes_on_the_results": {"notes": ["The relaxed crystal is itself among the listed phases, one from Alexandria.", "No lower state came from starting with parallel spins."]}, "run_times": {"relaxation_and_ground_state": ["The learned potential PET-MAD, first guess at the structure, which DFT may not use (12 atoms): 12 s on 4 vCPUs (AMD EPYC).", "Our DFT code, r²SCAN single point, 4 runs (12 atoms): from 11 s (160 k-points, light settings) to 21 s (160 k-points, spin-polarised, light settings) on 4 vCPUs (AMD EPYC), summing to 69 s.", "Our DFT code, r²SCAN single point (12 atoms, 480 k-points): 7 s on 16 vCPUs (AMD EPYC).", "Our DFT code, r²SCAN relaxation, 2 runs (12 atoms, 4 steps): 10 s (192 k-points) and 16 s (480 k-points) on 16 vCPUs (AMD EPYC).", "Our DFT code, r²SCAN single point with band energies (12 atoms, 240 k-points, bands at 220 k-points): 10 s on 16 vCPUs (AMD EPYC).", "Our DFT code, r²SCAN single point with density of states (12 atoms, 135 k-points, 1,080-point k-mesh for the density of states): 15 s on 16 vCPUs (AMD EPYC).", "Our DFT code, r²SCAN+SOC single point with density of states (12 atoms, 135 k-points, 1,080-point k-mesh for the density of states): 35 s on 16 vCPUs (AMD EPYC).", "Together these used 30 vCPU-minutes."]}}